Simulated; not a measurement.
{"formula": "Li2MgRh2O6", "space_group": "C2/m", "property": "band gap", "method": {"name": "HSE06, without phonons or spin–orbit coupling", "program": "dft", "known_error": "In our one test on a magnet of a 4d or 5d metal HSE06's gap was about 2 eV wider than the measured one, and in 44 magnetic insulators of 3d metals it missed by 0.7 eV on average."}, "notes": ["Whether the gap is direct is judged in the zone of the magnetic cell, which is twice as large as the crystal's primitive cell and folds its bands.", "An atomic sphere holds only a third to three quarters of a 4d or 5d ion's spin.", "The remaining notes are on the crystal's structure and ground state.", "Without a U, r²SCAN can turn an insulating oxide or halide with moments into a metal.", "r²SCAN can give a metal moments that are too large, or that the real one lacks, and can choose the wrong order."], "caution": "Some of these results are doubtful; see the notes after them.", "values": {"band_gap_eV": 0.85, "gap_type": "indirect, but nearly direct", "least_direct_gap_eV": 0.86, "sizes_of_the_largest_moments_within_atomic_spheres_μB": {"Rh": 0.61, "O": 0.15}}, "structure": {"cell": {"a": 5.181, "b": 8.783, "c": 5.154, "beta": 109.93}, "sites": [["Li", "4g", 0, 0.1715, 0], ["Mg", "2c", 0, 0, 0.5], ["Rh", "4h", 0, 0.3419, 0.5], ["O", "4i", 0.2463, 0, 0.2655], ["O", "8j", 0.2399, 0.1771, 0.7176]], "relaxed_in": "r²SCAN", "starting_structure": "a calculated one from the Alexandria database"}, "ground_state": {"method": "r²SCAN", "program": "dft", "energy_above_hull_meV_per_atom": 62, "band_gap_eV": 0.0, "magnetic_order": "antiferromagnetic", "kind_of_order_is_decided_in_this_method": false}, "notes_on_the_results": {"notes": ["HSE06 can hold up moments and open a false gap in a compound of a 4d or 5d metal that is really a metal, as many ruthenates and molybdates are.", "The structure was relaxed as a metal's, since r²SCAN leaves it no gap.", "The remaining notes are on the crystal's structure and ground state.", "The magnetic order is undecided, since the lowest states are too close to rank with confidence.", "The ground state leaves out spin–orbit coupling, which is strong on Rh, and can change or remove the moments, and with them the order and any gap."]}, "run_times": {"this_property": ["HSE06 single point with band energies, 3 runs (22 atoms, 75 k-points, spin-polarised): from 1.9 min (bands at 5 k-points) to 3.4 min (bands at 10 k-points) on 16 vCPUs (Intel Xeon), summing to 7.9 min.", "PBEsol+U single point, 4 runs (22 atoms, 12 k-points, spin-polarised): 6 to 10 s each on 4 vCPUs (Intel Xeon), summing to 30 s.", "PBEsol+U search for the lowest filling of the orbitals (22 atoms, 12 k-points, spin-polarised, light settings): 2.1 min on 4 vCPUs (Intel Xeon).", "PBEsol+U single point (22 atoms, 12 k-points, spin-polarised): 46 s on 4 vCPUs (Intel Xeon).", "Together these used 2.3 vCPU-hours."]}}